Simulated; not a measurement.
{"title": "Ge(OH)₂ leaving (*Ge)GeH(OH)₂, on Ge(111), with one H on each top Ge atom", "sort": "elimination of a divalent product", "process": "chemical etching, by neutral molecules or atoms in a vacuum, with no ions, light or solvent", "equation": "(*Ge)GeH(OH)₂ → *GeH + Ge(OH)₂(g)", "notation": "A star marks an atom that is bound to the rest of the solid, a dot a dangling bond, and (g) one molecule or atom in the gas.", "surface": "Ge(111), with one H on each top Ge atom. In place of one H, a further Ge atom with H, OH and OH was bound to the surface.", "series": [{"series": "A surface atom hands back one end group and leaves with two (the surface: Ge(111), with one H on each top Ge atom; the site: 1; the atom's end groups: H(OH)₂; the atom's bonds to the solid: 1; the added atom: Ge)", "what_changes": "the group that moves", "here": "H"}, {"series": "A surface atom hands back one end group and leaves with two (the surface: Ge(111), with one H on each top Ge atom; the site: 1; the atom's bonds to the solid: 1; the added atom: Ge; the group that moves: H)", "what_changes": "the atom's end groups", "here": "H(OH)₂"}], "method": {"slab": "The slab was cut from the bulk crystal, with 3 bilayers and an H-capped back. The lowest bilayer and its H are held. For this record DFT relaxed all but the 27 held atoms of the slab's 77 (Ge₅₅H₂₀O₂), in a periodic cell of 12.00 by 12.00 Å at 120° (1.25 nm²) that is 27.5 Å high. The cell's sides and the held atoms' places were set beforehand, with our DFT code, another plane-wave PAW code.", "dft": "Plane-wave PAW DFT in VASP 6.6.1, with a cutoff of 500 eV, a 2×2 mesh of k-points shifted from Γ by 0.5 and 0.5 of a step, Gaussian smearing of 0.01 eV and a dipole correction. Each gas is one molecule in a box, at the same cutoff. The PAW datasets are VASP's Ge_GW, Ge_d, H_GW and O_GW_new, whose projectors are applied in real space on slabs. Of an element's two, the one with the d shell as valence is for its atoms in the bonds that the search named, those that leave, those bound to N, O or F before the step, and a gas's. Structures were converged on r²SCAN+rVV10's own forces, to 0.045 eV/Å unless a doubt says otherwise, by our optimiser, in which a learned potential only chooses the next point. Each energy is then a single point from a fresh start, with its total moment held at a whole number. Where a closed shell on a slab had orbitals that polarise easily, or a narrow gap, a start with opposed moments was tried too, and a triplet if that won, if the gap was narrow or, in r²SCAN+rVV10, if one atom had filled and empty levels close together. A molecule with a small gap was tried at other total moments. Other methods began from r²SCAN+rVV10's moments, and on a slab kept an open shell's total. The lowest state is given, and that search can miss a lower one. The values in HSE06-D3(BJ), rev-vdW-DF2 and RPBE are such single points on r²SCAN+rVV10's structures, and not those methods' own minima or saddles. RPBE has no dispersion term, so can put a state that dispersion binds, as it does a large adsorbed molecule, far too high. Short launches in RPBE start each run, seed its spins, and print the charges of r²SCAN+rVV10's orbitals, which they then hold still. Their energies and forces, of which VASP can warn, aren't used. HSE06's exact exchange is on VASP's coarser grid (PRECFOCK = Fast), which by an estimate puts about 1% of such cases off by 0.02 to 0.05 eV, or over 10% of a small value.", "search": "Paths were searched with the potential PET-MAD (PET-MAD-S 1.6, learned from r²SCAN without spin), with D3(BJ) added. From 1 choice of reacting atoms it relaxed 112 poses with the bonds half made, tried to climb from 18 of them to saddles, and drove the bonds from 10 other starts, and found 16 paths, repeats included. 3 of the lowest paths were then tried in DFT. The record gives the lowest, preferring those without side reactions. Each saddle has a negative curvature in DFT, and was followed down on both sides. A lower path, or another reaction altogether, may exist. Beside those counts, a second search from 39 new starts, with another learned potential, offered DFT one further path. The lowest product was also sought by a second search, from new starts.", "clusters": "A value “on a cluster” is the slab's in HSE06-D3(BJ), plus the named method's less HSE06-D3(BJ)'s on H12Ge5O2, which is cut from each structure around the reacting atoms, with H on its 9 cut bonds. A gas is its own cluster. Those runs are PySCF's, all-electron and scalar-relativistic (X2C), with density fitting and no counterpoise correction. The functionals are in x2c-TZVPPall with added diffuse functions, and the VV10 and rVV10 terms are evaluated on densities that were converged without them. CCSD(T) is on restricted Hartree–Fock orbitals in x2c-TZVPPall, with a frozen core, and without the empty natural orbitals that MP2 and HSE06 hardly fill. MP2 adds those orbitals and the step to x2c-QZVPPall with diffuse functions, without extrapolating. Whatever the cluster leaves out, such as most of a molecule's binding by dispersion, stays the hybrid's. As a test of the cut, the change from r²SCAN+rVV10 to HSE06-D3(BJ) in the barrier differs by 0.05 eV between cluster and slab, or 3% of that value. In six steps of deposition, ωB97M-V's values on a cluster lay a mean 0.07 eV (6%) from its values on the whole slab in our DFT code, mostly binding more, and 0.19 eV (25%) for one adsorption.", "zero_point_terms": "They are harmonic, from the vibrations of 10 atoms at and around the reacting bonds, with all the others held. DFT's are from central differences of 0.03 Å, which soften the turning of an X–H, so that a free H₂'s or HF's reads up to about 200i cm⁻¹. "}, "known_errors": ["Against seven measured activation energies of eliminations from silanes, halodisilanes and germanes in the gas, r²SCAN+rVV10 with zero-point terms was off by 0.18 eV on average (8%), and missed our mark on the changes between like reactions (0.28 eV off, or about 100% of their mean size). On those molecules ωB97M-V (7%) and CCSD(T) (5%) met our marks. Taking SiF₂, SiCl₂, GeCl₂ or GeBr₂ out of a whole dimer on a perfect (100) terrace needed about twice the energy that their measured desorption temperatures imply (2.1 eV or 93% more, for an assumed prefactor of 10¹⁴ per second), which missed our mark, so a real face probably loses them by another route. These checks, and any counts of repeated searches, are from calculations in our DFT code, another code. The quickest 26 of 28 steps that were searched afresh in both codes had the same sort of outcome, though in one a search found only a part of the path. Their r²SCAN+rVV10 barriers and other energies differed by a mean 0.018 eV (under 2%), and by at most 0.05 eV but for two reaction energies (0.13 and 0.28 eV), whose searches probably found different products. The other 2 weren't compared.", "In a random 44 steps with a whole barrier, a harder search from another seed moved that by a mean 0.04 eV (3%), and lowered no highest saddle by over 0.05 eV, but in two it found only a barrier 0.3 or 0.5 eV (5 or 48%) higher. Of eight with a partial or stray path, it lowered one by 1.05 eV (75% of those barriers' mean). Of 11 with no barrier, it gave a saddle in one. ", "Energies are electronic ones, extrapolated to no smearing, with no zero-point, thermal or entropy terms and no spin–orbit coupling. They hold for this slab and coverage, and the slab's size wasn't varied for this case."], "reacting_bonds": {"mechanism_searched": "The reacting Ge atom hands H to the Ge atom below it, and leaves.", "site_and_mechanism": "directly", "bonds_to_form": ["Ge46–H73"], "bonds_to_break": ["Ge72–H73", "Ge72–Ge46"]}, "outcome": "One saddle was found on the path.", "values": [{"quantity": "barrier", "definition": "The energy of the saddle less that of the surface before the step.", "eV": {"r²SCAN+rVV10": 1.87, "CCSD(T) on a cluster": 2.09, "HSE06-D3(BJ)": 1.97, "rev-vdW-DF2": 1.68, "RPBE": 1.66, "ωB97M-V on a cluster": 2.05}, "agreement": "The slab's 3 methods with dispersion span 0.29 eV, or 16% of r²SCAN+rVV10's value.", "zero_point_term_to_add_eV": {"r²SCAN+rVV10": -0.07}}, {"quantity": "reverse barrier", "definition": "The energy of the saddle less that of the path's end.", "eV": {"r²SCAN+rVV10": 1.21, "CCSD(T) on a cluster": 1.42, "HSE06-D3(BJ)": 1.29, "rev-vdW-DF2": 1.25, "RPBE": 1.4, "ωB97M-V on a cluster": 1.49}, "agreement": "The slab's 3 methods with dispersion span 0.08 eV, or 7% of r²SCAN+rVV10's value.", "zero_point_term_to_add_eV": {"r²SCAN+rVV10": -0.04}}, {"quantity": "reaction energy", "definition": "The energy of the products apart less that of the surface before the step. It's negative where the step releases energy. The surface after is the lowest of 2 relaxed forms.", "eV": {"r²SCAN+rVV10": 0.91, "CCSD(T) on a cluster": 0.91, "HSE06-D3(BJ)": 1.03, "rev-vdW-DF2": 0.66, "RPBE": 0.15, "ωB97M-V on a cluster": 0.8}, "agreement": "The slab's 3 methods with dispersion agree on the sign, and span 0.37 eV, or 41% of r²SCAN+rVV10's value. RPBE, without dispersion, has the same sign as r²SCAN+rVV10.", "zero_point_term_to_add_eV": {"r²SCAN+rVV10": -0.04}}, {"quantity": "reaction energy before anything leaves", "definition": "The energy of the path's end less that of the surface before the step.", "eV": {"r²SCAN+rVV10": 0.65, "CCSD(T) on a cluster": 0.67, "HSE06-D3(BJ)": 0.68, "rev-vdW-DF2": 0.43, "RPBE": 0.26, "ωB97M-V on a cluster": 0.56}, "agreement": "The slab's 3 methods with dispersion agree on the sign, and span 0.25 eV, or 38% of r²SCAN+rVV10's value. RPBE, without dispersion, has the same sign as r²SCAN+rVV10.", "zero_point_term_to_add_eV": {"r²SCAN+rVV10": -0.03}}, {"quantity": "desorption energy of what leaves", "definition": "The energy of the products apart less that of the path's end. It includes the surface's relaxation afterwards, and no barrier to it was searched for.", "eV": {"r²SCAN+rVV10": 0.25, "CCSD(T) on a cluster": 0.24, "HSE06-D3(BJ)": 0.35, "rev-vdW-DF2": 0.24, "RPBE": -0.11, "ωB97M-V on a cluster": 0.24}, "agreement": "The slab's 3 methods with dispersion agree on the sign, and span 0.11 eV, or 44% of r²SCAN+rVV10's value. RPBE, without dispersion, has the opposite sign to r²SCAN+rVV10.", "zero_point_term_to_add_eV": {"r²SCAN+rVV10": -0.01}}], "rate_constants": {"about": "log₁₀ of rates in s⁻¹ over one saddle at one site, by harmonic transition-state theory. Each takes its method's energies, and r²SCAN+rVV10's quantum vibrations of the atoms that the zero-point terms cover, with those under 50 cm⁻¹ raised to that. The spread is that of the methods with dispersion. It isn't the whole error, since tunnelling, other paths, anharmonic motion and the other atoms' entropy are left out. None is given where a barrier is too low for the theory, or from a molecule that the method binds by under 3kT. They haven't been checked against measurements, and aren't rates of growth or etching.", "tables": [{"of": "From the surface before the step over the saddle.", "rates": [{"celsius": 25, "log10_per_second": {"r²SCAN+rVV10": -17.3, "CCSD(T) on a cluster": -21.1, "HSE06-D3(BJ)": -19.0, "rev-vdW-DF2": -14.1, "RPBE": -13.8, "ωB97M-V on a cluster": -20.3}, "spread_in_decades": 7.0}, {"celsius": 250, "log10_per_second": {"r²SCAN+rVV10": -4.0, "CCSD(T) on a cluster": -6.2, "HSE06-D3(BJ)": -5.0, "rev-vdW-DF2": -2.2, "RPBE": -2.1, "ωB97M-V on a cluster": -5.8}, "spread_in_decades": 4.0}, {"celsius": 600, "log10_per_second": {"r²SCAN+rVV10": 3.0, "CCSD(T) on a cluster": 1.7, "HSE06-D3(BJ)": 2.4, "rev-vdW-DF2": 4.1, "RPBE": 4.2, "ωB97M-V on a cluster": 2.0}, "spread_in_decades": 2.4}]}, {"of": "Backwards from the path's end over the saddle.", "rates": [{"celsius": 25, "log10_per_second": {"r²SCAN+rVV10": -7.3, "CCSD(T) on a cluster": -10.8, "HSE06-D3(BJ)": -8.6, "rev-vdW-DF2": -7.9, "RPBE": null, "ωB97M-V on a cluster": -12.0}, "spread_in_decades": 4.7}, {"celsius": 250, "log10_per_second": {"r²SCAN+rVV10": 1.4, "CCSD(T) on a cluster": -0.6, "HSE06-D3(BJ)": 0.6, "rev-vdW-DF2": 1.0, "RPBE": null, "ωB97M-V on a cluster": -1.3}, "spread_in_decades": 2.7}, {"celsius": 600, "log10_per_second": {"r²SCAN+rVV10": 6.0, "CCSD(T) on a cluster": 4.8, "HSE06-D3(BJ)": 5.5, "rev-vdW-DF2": 5.8, "RPBE": null, "ωB97M-V on a cluster": 4.4}, "spread_in_decades": 1.6}]}]}, "notes": ["A separate search over sites and conformers found no product of this equation alone that lies more than 0.05 eV below this path's."], "states": {"about": "All of these are r²SCAN+rVV10's, unless a key names another method. An atom's number is its place in the cell, and a bonded neighbour is any atom within about 1.3 times the sum of the covalent radii, which at a saddle can be a mere contact. Energies count from the surface before the step, with any arriving gas far away. An imaginary wavenumber is from DFT's curvature along a direction that the optimiser's model gave, so its size is roughly a lower limit. Stiff vibrations are the harmonic ones above 1300 cm⁻¹, of the atoms around the reacting bonds alone. A slab's gap and edges are those of the whole thin slab at its k-points, surface states and underside included, so they aren't the material's own. Those points omit Γ, so they can overstate even the slab's gap, and serve only to compare states. Where a molecule has no bound empty level, its LUMO is a state of its box. The dipole is the whole cell's, and is positive where its positive end is on top. Bader's charges are left out where their basins were doubtful, and on a slab with covalent bonds between like atoms, where their signs can mislead. Hirshfeld's are on another scale, and are usually several times smaller. ", "in_order": [{"state": "the surface before the step", "is": "a minimum", "energy_eV": 0.0, "lengths_Å": {"Ge46–H73": 3.46, "Ge72–H73": 1.53, "Ge72–Ge46": 2.42}, "stiff_vibrations_per_cm": [2099, 3738, 3793], "bonded_neighbours_Å": {"Ge46": "Ge72 2.42, Ge37 2.44, Ge39 2.44, Ge40 2.44", "Ge72": "H73 1.53, O76 1.79, O74 1.79, Ge46 2.42", "H73": "Ge72 1.53"}, "hirshfeld_charges_e": {"Ge46": 0.0, "Ge72": 0.38, "H73": -0.06}, "gap_eV": {"r²SCAN+rVV10": 1.49, "HSE06-D3(BJ)": 1.82}, "band_edges_from_the_vacuum_eV": {"r²SCAN+rVV10": {"highest_filled": -4.74, "lowest_empty": -3.25}, "HSE06-D3(BJ)": {"highest_filled": -4.92, "lowest_empty": -3.1}}, "dipole_e_Å": -0.03}, {"state": "the path's start", "is": "a minimum", "energy_eV": 0.0, "lengths_Å": {"Ge46–H73": 3.45, "Ge72–H73": 1.53, "Ge72–Ge46": 2.42}}, {"state": "the saddle", "is": "a saddle", "energy_eV": 1.87, "lengths_Å": {"Ge46–H73": 1.92, "Ge72–H73": 1.77, "Ge72–Ge46": 2.51}, "angles_deg": {"Ge72–H73–Ge46": 85, "Ge72–Ge46–H73": 45}, "imaginary_wavenumber_per_cm": 296, "stiff_vibrations_per_cm": [1303, 3769, 3808], "bonded_neighbours_Å": {"Ge46": "H73 1.92, Ge39 2.44, Ge37 2.44, Ge40 2.49, Ge72 2.51", "Ge72": "H73 1.77, O74 1.80, O76 1.81, Ge46 2.51", "H73": "Ge72 1.77, Ge46 1.92"}, "hirshfeld_charges_e": {"Ge46": 0.08, "Ge72": 0.29, "H73": -0.09}, "gap_eV": {"r²SCAN+rVV10": 1.23, "HSE06-D3(BJ)": 1.6}, "dipole_e_Å": -0.17}, {"state": "the path's end", "is": "a minimum", "energy_eV": 0.65, "lengths_Å": {"Ge46–H73": 1.56, "Ge72–H73": 2.21, "Ge72–Ge46": 3.69}, "stiff_vibrations_per_cm": [1885, 3753, 3802], "bonded_neighbours_Å": {"Ge46": "H73 1.56, Ge40 2.43, Ge39 2.43, Ge37 2.44", "Ge72": "O74 1.79, O76 1.81", "H73": "Ge46 1.56"}, "hirshfeld_charges_e": {"Ge46": 0.06, "Ge72": 0.34, "H73": -0.07}, "gap_eV": {"r²SCAN+rVV10": 1.48, "HSE06-D3(BJ)": 1.82}, "dipole_e_Å": -0.04}, {"state": "the surface after the step", "is": "a minimum", "lengths_Å": {"Ge46–H73": 1.54}, "stiff_vibrations_per_cm": [2036], "bonded_neighbours_Å": {"Ge46": "H73 1.54, Ge40 2.44, Ge39 2.44, Ge37 2.44", "H73": "Ge46 1.54"}, "hirshfeld_charges_e": {"Ge46": 0.05, "H73": -0.06}, "gap_eV": {"r²SCAN+rVV10": 1.49, "HSE06-D3(BJ)": 1.82}, "band_edges_from_the_vacuum_eV": {"r²SCAN+rVV10": {"highest_filled": -4.69, "lowest_empty": -3.2}, "HSE06-D3(BJ)": {"highest_filled": -4.87, "lowest_empty": -3.05}}, "dipole_e_Å": 0.0}, {"state": "the leaving gas", "is": "a molecule of GeH₂O₂", "stiff_vibrations_per_cm": [3757, 3810], "bonded_neighbours_Å": {"Ge72": "O74 1.78, O76 1.80"}, "hirshfeld_charges_e": {"Ge72": 0.37}, "homo_lumo_gap_eV": {"r²SCAN+rVV10": 4.51, "HSE06-D3(BJ)": 5.32}}]}, "structures": {"about": "Positions in Å of the reacting groups and the atoms that hold them, with the vacuum along +z. The minima and saddles are r²SCAN+rVV10's. The slab is periodic in its plane, so two bonded atoms may be printed a cell apart.", "the path's start": "Ge37 2.00 8.09 14.05; Ge39 4.01 4.61 14.06; Ge40 6.01 8.07 14.06; Ge46 3.99 6.92 14.82; Ge72 4.01 6.98 17.25; H73 2.85 6.35 18.03; O74 5.55 6.14 17.64; H75 5.68 6.06 18.59; O76 4.06 8.64 17.91; H77 4.75 9.17 17.50", "the saddle": "Ge37 1.95 8.11 14.04; Ge39 4.01 4.56 14.04; Ge40 5.99 8.07 14.06; Ge46 3.92 6.88 14.79; Ge72 3.98 6.96 17.29; H73 2.81 6.21 16.20; O74 4.34 5.44 18.18; H75 3.55 5.12 18.63; O76 2.64 7.73 18.23; H77 2.88 8.64 18.46", "the path's end": "Ge37 1.99 8.09 14.05; Ge39 4.00 4.60 14.10; Ge40 6.01 8.09 14.04; Ge46 4.00 6.94 14.78; Ge72 4.57 6.27 18.37; H73 4.04 6.99 16.35; O74 4.04 4.60 18.00; H75 3.10 4.50 18.20; O76 2.95 6.81 18.96; H77 2.93 7.73 19.25"}, "run_times": ["relaxations with the learned potential PET-MAD and D3(BJ) (77 atoms): 61 s on 8 vCPUs (AMD EPYC).", "search for the step's paths with the learned potential PET-MAD and D3(BJ) (77 atoms): 1,905 s on 16 vCPUs (AMD EPYC).", "starts for a second search with the learned potential PET-MAD and D3(BJ) (77 atoms): 397 s on 8 vCPUs (AMD EPYC).", "searches for saddles and their ends with a learned potential, and not DFT (77 atoms): 24 s on one shared H100.", "single points on a second search's paths with the learned potential PET-MAD and D3(BJ) (77 atoms): 31 s on 4 vCPUs (AMD EPYC).", "search for the lowest product with the learned potential PET-MAD and D3(BJ) (77 atoms): 110 s on 16 vCPUs (AMD EPYC).", "first guesses at the step's saddles with the learned potential PET-MAD and D3(BJ) (77 atoms): 271 s on 16 vCPUs (AMD EPYC).", "relaxations with a learned potential, and not DFT (72 atoms): 6 s on one shared H100.", "checks of the proposed structures with the learned potential PET-MAD and D3(BJ) (77 atoms): 41 s on 8 vCPUs (Intel Xeon).", "single points of a molecule or a capped cluster in HSE06-D3(BJ), ωB97M-V, r²SCAN+rVV10, in a triple-zeta basis, in PySCF, 3 runs (19 atoms): 130 to 153 s each on 16 vCPUs (AMD EPYC).", "CCSD(T) of a molecule or a capped cluster in a triple-zeta basis, with MP2 in a quadruple-zeta one, in PySCF, in which at least one calculation stopped for want of memory, 3 runs (19 atoms): 57 to 94 s each on 16 vCPUs (AMD EPYC).", "CCSD(T) of a molecule or a capped cluster in a triple-zeta basis, with MP2 in a quadruple-zeta one, in PySCF, 3 runs (19 atoms): 1,373 to 2,147 s each on 32 vCPUs (AMD EPYC).", "single points of a molecule or a capped cluster in HSE06-D3(BJ), ωB97M-V, r²SCAN+rVV10, in a triple-zeta basis, in PySCF, 2 runs (5 to 14 atoms): 34 to 97 s each on 8 vCPUs (Intel Xeon).", "CCSD(T) of a molecule or a capped cluster in a triple-zeta basis, with MP2 in a quadruple-zeta one, in PySCF (14 atoms): 235 s on 16 vCPUs (AMD EPYC).", "CCSD(T) of a molecule or a capped cluster in a triple-zeta basis, with MP2 in a quadruple-zeta one, in PySCF (5 atoms): 19 s on 8 vCPUs (AMD EPYC)."]}